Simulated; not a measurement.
{"formula": "La8O8Te3Se", "space_group": "P4/mmm", "property": "orbital make-up of the electronic states", "method": {"name": "r²SCAN, with Löwdin's projections of the states", "program": "our DFT code", "known_error": "In our tests on 61 crystals, our DFT code and VASP agreed within 0.05 eV on a centre and 1 point on a share nine times in ten, but another choice of orbitals often changes a share by 10 to 60% of itself, and typically moves a centre by 0.1 eV, or by 0.3 for an early metal's d and 0.7 for a metal's p."}, "notes": ["Our DFT code projects the states on free atoms' orbitals, made orthogonal by Löwdin's method, and our own script averages over energy, so counts and shares are approximate.", "A shell's centre is the mean energy of the middle 80% of its filled states, over all its element's atoms, and its marks are the means around their 10% and 90% points. Its count includes its share of the bonds, so a formally empty shell has one too.", "What a shell has below the lowest energy that is counted, as in the 2s bands of N, O and F, is left out, so its count can be short.", "Energies are from the valence-band top, and states are counted down to −12 eV, or −17 for Te 5s. A shell may have gaps between its marks, so its centre is a mean and needn't be a level. Weight in a distant band can pull a mark far out, and the centre too.", "The shares of the highest filled and the lowest empty state are means over any states that are degenerate with them. Those within 0.3 eV can differ, since a flatter band nearby can outweigh that state.", "The rest of the states lies in shells that aren't named, such as most elements' outer s, or in no orbital, as between the atoms. Most metals' empty p shells aren't projected on, so their neighbours' counts and shares take in part of that weight.", "The d shell of La is wide enough to take in part of the neighbours' states, so its weight in the filled states can be too high.", "The f shell of La is empty in the free atom, so its count is mixed in from other states, and its weight in the filled states depends much on the projection.", "r²SCAN puts the empty f levels of La too low, so their share of the lowest empty states can be too high.", "These states are calculated without spin–orbit coupling, which would split Se 4p and Te 5p.", "The remaining notes are on the crystal's structure and ground state.", "The gap in r²SCAN is typically 20 to 30% too narrow, by our tests.", "With spin–orbit coupling a gap in r²SCAN is usually too narrow, so it needn't be nearer the real one than the gap without."], "structure": {"cell": {"a": 4.105, "c": 26.143}, "sites": [["La", "2g", 0, 0, 0.1727], ["La", "2g", 0, 0, 0.3331], ["La", "2h", 0.5, 0.5, 0.0802], ["La", "2h", 0.5, 0.5, 0.4254], ["O", "4i", 0, 0.5, 0.1264], ["O", "4i", 0, 0.5, 0.3793], ["Te", "1a", 0, 0, 0], ["Te", "2h", 0.5, 0.5, 0.2529], ["Se", "1b", 0, 0, 0.5]], "relaxed_in": "r²SCAN", "starting_structure": "a calculated one from the Materials Project"}, "values": {"filled_shells": {"La 5d": {"electrons_per_atom": 1.3, "centre_eV": -3.32, "lower_mark_eV": -5.4, "upper_mark_eV": -1.4}, "La 4f": {"electrons_per_atom": 0.2, "centre_eV": -2.58, "lower_mark_eV": -3.8, "upper_mark_eV": -0.9}, "O 2p": {"electrons_per_atom": 4.7, "centre_eV": -3.31, "lower_mark_eV": -4.0, "upper_mark_eV": -2.2}, "Te 5s": {"electrons_per_atom": 1.7, "centre_eV": -9.91, "lower_mark_eV": -10.2, "upper_mark_eV": -9.5}, "Te 5p": {"electrons_per_atom": 4.7, "centre_eV": -1.41, "lower_mark_eV": -2.7, "upper_mark_eV": -0.3}, "Se 4p": {"electrons_per_atom": 4.8, "centre_eV": -1.51, "lower_mark_eV": -2.6, "upper_mark_eV": -0.8}}, "shares_within_0.3_eV_of_the_valence_band_top_percent": {"Te 5p": 80, "La 5d": 10, "O 2p": 4, "La 4f": 4, "the rest": 2}, "shares_within_0.3_eV_of_the_conduction_band_bottom_percent": {"La 5d": 68, "La 4f": 12, "O 2p": 4, "the rest": 15}, "shares_of_the_highest_filled_state_percent": {"Te 5p": 81, "La 5d": 8, "O 2p": 5, "La 4f": 4, "the rest": 1}, "shares_of_the_lowest_empty_state_percent": {"La 5d": 59, "La 4f": 15, "O 2p": 6, "the rest": 20}}, "ground_state": {"method": "r²SCAN", "program": "our DFT code", "energy_above_hull_meV_per_atom": 4, "magnetic_order": "none"}, "run_times": {"this_property": ["Our DFT code, r²SCAN single point with density of states (20 atoms, 108 k-points, 588-point k-mesh for the density of states): 46 s on 16 vCPUs (AMD EPYC)."]}}